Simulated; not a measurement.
{"property": "capture of carriers at a defect's level", "host": "rutile SnO₂", "formula": "SnO2", "space_group": "P4_2/mnm", "defect": "In on a site of Sn", "symbol": "In_Sn", "level": "(0/-1)", "series": ["Capture at the levels of In_Sn in rutile SnO₂", "Capture at the (0/-1) level of In_Sn in rutile SnO₂, alone and with a neighbouring defect", "Capture at the (0/-1) level of defects on a site of Sn in rutile SnO₂", "Capture at the (0/-1) level of In on a cation's site, in several hosts"], "method": "Every value is calculated by DFT, and not measured, in our plane-wave PAW DFT code. Each is under its method's name: the screened hybrid HSE06; DD-r²SCAN, which is r²SCAN with a share of 1/ε∞ = 0.243 of unscreened exact exchange; the middle-range hybrid HISS; or plain r²SCAN, whose gap is too narrow. The cell has 120 sites, on r²SCAN's lattice, with one mean-value k-point and smooth cutoffs centred on 510 eV (HSE06 and HISS) and 540 eV (DD-r²SCAN and r²SCAN). Each charge's start came from a search of many sites, shapes and spins in r²SCAN and HSE06, on an earlier build. HSE06 relaxed those starts. To find two states that a downhill path joins, one charge's structure is then given the other charge and relaxed. Each method relaxed both states at those spins, and followed each along the line through the minima, with closed shells kept unpolarised. Lower electronic states were searched for at both minima's structures, and not at the other points. The points take a looser SCF tolerance than the default, which moved a test's energy by under 0.2 meV. Where the carrier leaves its orbital on the defect, the difference of the two curves is extended as a straight line. Levels have Kumagai and Oba's correction (Phys. Rev. B 89, 195205), and count from that method's own band edges. The ions beyond the cell are added, as a second vibration that a point charge displaces, to the relaxation energies, Huang–Rhys factors, light, barriers and cross-sections. Cross-sections follow Alkauskas, Yan and Van de Walle (Phys. Rev. B 90, 075202), on each method's anharmonic curves. All take HSE06's electron–phonon coupling with the bands within 26 meV of the edge, uncorrected for the cell's charge, and a point charge's Sommerfeld factor at HSE06's harmonic mean mass. That analysis is by our own code. There is no spin–orbit coupling, dispersion term, vibrational entropy or narrowing of the gap by vibrations.", "lab_check": {"result": "This kind missed most of the marks that were set before it was compared with measurements. Only its levels passed. The figures are HSE06's, mostly for Si, Ge and GaN, and no gate oxide or silicon nitride was checked.", "levels": "Passed in HSE06 and DD-r²SCAN, and missed in the other two. 55 of 57 were found, and missed by 0.13 eV on average (10% of the gap), and by up to 0.67. DD-r²SCAN's missed by 0.13, HISS's by 0.18 and r²SCAN's by 0.28. Differences within a host missed by 0.14 eV, which is 90% of their mean size, though those over 0.2 eV had the right sign in 93% of pairs. The only three in oxides (Ga₂O₃ and ZnO) were all about 0.4 eV too shallow (34 to 71% of their depth). HSE06's gaps of GaN and AlN are 8% too narrow, and the other hybrids' 5 to 16% too wide. Oxides' gaps may be further off.", "relaxation_energies": "Missed. 20 were too large by 0.17 eV on average (53% of the measured mean), as an offset and not a factor, and the other hybrids' were larger still. In GaN about 0.07 eV of that comes from how the measured ones are defined. Changes within a host were good to 28%, and those over 0.1 eV had the right sign in 96% of pairs. Ten phonon energies were 37% too low, largely as they leave out the ions beyond the cell.", "light": "Missed. All 16 energies were too low, by 0.45 eV on average (17%; DD-r²SCAN's missed by 12% and HISS's by 11%) and by up to 1.3 in ZnO, though changes over 0.2 eV within a host all had the right sign. Ten widths in GaN were within 11% on average, but their order was unreliable.", "cross_sections": "Missed badly. 30 of 44 got a value. The 16 that release under three times their relaxation energy were off by a median factor of 10, and by up to 10⁵. The other 14 were off by a median factor of about 6,000, and by up to 10¹⁰ or more, nearly all too low, as were all 7 at attractive centres.", "barriers": "Missed. The cross-sections' own had a value for only 11, which missed by 0.02 eV on average, or as much as their size. Of the 16 classical barriers on the curves, 8 were under 0.1 eV, and the rest were 0.12 to 2.3 eV. So a high barrier or a small cross-section here doesn't show that the real capture is slow."}, "known_error": "A random sample, of 69 levels of 25 defects, was repeated in HSE06 in a cell about twice as large, at one k-point. In gaps over 2 eV the levels moved by 0.3% of the gap on average, the relaxation energies by 1.5% of their mean and the barriers by 5% of theirs. In narrower gaps those were 1.3%, 7% and 27%, the last mostly in a few cases. Cross-sections typically moved under twofold, but at worst by over 10⁵ (in Ge). By the later, fuller set of those repeats, about one in nine distances between the minima, and one in seven Huang–Rhys factors, moved by 10% or more. Searching 26 crossings in all coordinates changed their barriers by about 20% of their mean, and lowered 5 by over 0.1 eV. In a small cell, VASP's HSE06 repeated 172 sums of the two relaxation energies to 0.3% of their mean in the wider gaps, and to 0.5% in the narrower. In one more it ended in another electronic state, and was 55% higher. A barrier that rests on an extended curve is rough. Searching 61 defects again, with three times the random moves, found a lower state at 7 of their 183 stable charges (4%).", "definitions": "Q is the mass-weighted distance along the straight line from the higher charge's minimum (x = 0) to the lower's (x = 1). A charge's relaxation energy is its energy at the other's structure above its own minimum. Its phonon energy is from the cell's curvature along Q about that minimum, and its Huang–Rhys factor counts the phonons in its relaxation. A barrier on the curves is the least classical energy at which the two states meet, with the carrier at its band's edge. Tunnelling or a crossing off the line can make a real activation energy far lower, and a repulsive centre's field adds to it. Marcus's is (released − λ)²/4λ, for the mean relaxation energy λ, where the two are within twofold. A capture is inverted if it releases more than the final charge's relaxation energy. Light's energies are vertical ones, between the level and that band's edge. They're given where they lie in the gap and both charges keep the carrier on the defect, and don't show that it glows. A width is at half height, for a Gaussian. It takes one vibration along the line for all those in the cell, and so is narrower than they would give wherever soft and stiff ones both take part. A cross-section is for direct capture by many phonons alone, into one final structure, and is the coefficient over √(3kT/m), with the density-of-states mass. It leaves out capture through excited or hydrogen-like states, other vibrations, Auger capture and light, so a real one can be far larger. The carrier is taken to be in its band, though many oxides trap holes by themselves. A host's atom between the sites, with an empty site beside it, has sometimes just swung aside by about 1 Å, with its bonds whole. A small v is a vacancy.", "band_gap_eV": {"HSE06": 2.86, "DD-r²SCAN": 3.99, "HISS": 4.05, "r²SCAN": 1.78}, "level_above_valence_band_eV": {"HSE06": 0.54, "DD-r²SCAN": 1.19, "HISS": 1.19}, "distance_between_the_minima_u½Å": {"HSE06": 3.24, "DD-r²SCAN": 3.35, "HISS": 3.46}, "longest_move_of_an_atom_Å": {"HSE06": 0.17, "DD-r²SCAN": 0.17, "HISS": 0.18}, "part_of_each_relaxation_energy_from_ions_beyond_the_cell_eV": 0.28, "states": [{"charge": 0, "net_spin_μB": 1, "structure_in_HSE06": "One In lies on a 6-fold site of Sn, with 6 O at 2.08 to 2.29 Å.", "relaxation_is_a_rough_one_from_an_extended_curve_in": "HSE06 and DD-r²SCAN", "relaxation_energy_eV": {"HSE06": 1.05, "DD-r²SCAN": 1.22, "HISS": 1.34}, "phonon_energy_meV": {"HSE06": 25, "DD-r²SCAN": 26, "HISS": 27}, "Huang_Rhys_factor": {"HSE06": 34.0, "DD-r²SCAN": 39.0, "HISS": 43.0}}, {"charge": -1, "net_spin_μB": 0, "structure_in_HSE06": "One In lies on a 6-fold site of Sn, with 6 O at 2.13 to 2.15 Å.", "relaxation_energy_eV": {"HSE06": 1.26, "DD-r²SCAN": 1.36, "HISS": 1.43}, "phonon_energy_meV": {"HSE06": 30, "DD-r²SCAN": 30, "HISS": 30}, "Huang_Rhys_factor": {"HSE06": 37.0, "DD-r²SCAN": 39.0, "HISS": 42.0}}], "electron_capture": {"reaction": "In_Sn(0) + e⁻ → In_Sn(-1)", "centre": "neutral", "energy_released_eV": {"HSE06": 2.33, "DD-r²SCAN": 2.8, "HISS": 2.86}, "Marcus's_barrier_eV": {"HSE06": 0.29, "DD-r²SCAN": 0.44, "HISS": 0.39}, "emitted_light_eV": {"HSE06": 1.06, "DD-r²SCAN": 1.44, "HISS": 1.42}, "its_width_at_0_K_eV": {"HSE06": 0.52, "DD-r²SCAN": 0.53, "HISS": 0.54}, "doubts_on_the_cross_section": "The coupling along the line is very weak, as it is where symmetry forbids it, so other vibrations, or a band just past the edge, may carry the capture.", "direct_multiphonon_cross_section_at_300_K_cm²": {"HSE06": 2.4e-22, "DD-r²SCAN": 4.3e-24, "HISS": 6.6e-24}, "its_range_among_the_hybrids_in_decades": 1.7, "in_HSE06": {"coupling_eV_per_u½Å": 0.0003, "coupling_taken_at": "In_Sn(0)", "Sommerfeld_factor_at_300_K": 1.0, "coefficient_at_300_K_cm³_per_s": 5.8e-15, "cross_section_cm²": {"150 K": 3.8e-23, "450 K": 8.5e-22}, "its_activation_energy_near_300_K_eV": 0.08}}, "hole_capture": {"reaction": "In_Sn(-1) + h⁺ → In_Sn(0)", "centre": "attractive", "energy_released_eV": {"HSE06": 0.54, "DD-r²SCAN": 1.19, "HISS": 1.19}, "barrier_rests_on_an_extended_curve_in": "HSE06 and DD-r²SCAN", "barrier_on_the_curves_eV": {"HSE06": 0.07, "DD-r²SCAN": 0.0, "HISS": 0.0}, "Marcus's_barrier_eV": {"HSE06": 0.08, "DD-r²SCAN": 0.0, "HISS": 0.01}, "absorbed_light_that_frees_the_carrier_eV": {"HSE06": 1.8, "DD-r²SCAN": 2.55, "HISS": 2.63}, "doubts_on_the_cross_section": "A value over 3.1e-14 cm² passes what s-wave scattering allows at 300 K, so it only shows that the capture is very fast.", "direct_multiphonon_cross_section_at_300_K_cm²": {"HSE06": 1.2e-13, "DD-r²SCAN": 1.7e-12, "HISS": 1.5e-12}, "its_range_among_the_hybrids_in_decades": 1.2, "in_HSE06": {"coupling_eV_per_u½Å": 0.065, "coupling_taken_at": "In_Sn(0)", "Sommerfeld_factor_at_300_K": 17.0, "coefficient_at_300_K_cm³_per_s": 1.2e-06, "cross_section_cm²": {"150 K": 1e-13, "450 K": 1.2e-13}, "its_activation_energy_near_300_K_eV": 0.01}}, "agreement_between_methods": {"the_level_lies": {"in the gap's lower half": "HSE06, DD-r²SCAN and HISS"}, "the_lower_barrier_on_the_curves_is": {"the hole's": "HSE06, DD-r²SCAN and HISS"}, "the_electron's_capture_is": {"inverted": "HSE06, DD-r²SCAN and HISS"}, "the_hole's_capture_is": {"not inverted": "HSE06, DD-r²SCAN and HISS"}, "range_of_λ_among_the_hybrids_as_percent_of_its_mean": 18}, "atoms_in_HSE06": {"orbital_that_takes_the_carrier": "By Löwdin's projections at x = 0.5 and one k-point, which can make like atoms differ, it has 71% on O6 (mostly p), and 4% on the half of the atoms that is furthest from the defect.", "bonds_and_near_distances_that_change_most_Å_from_0_to_-1": ["O6–In1 2.290 → 2.145", "Sn1–O6 2.169 → 2.024", "Sn2–O6 2.156 → 2.013", "Sn2–O8 1.989 → 2.069", "Sn1–O7 2.011 → 2.075", "O1–In1 2.083 → 2.145"], "columns": "atom | place at x = 0, in Å from the defect's middle | move to x = 1, in Å | moments at x = 0 and 1, in μB | Bader charges likewise", "nearest_atoms": ["In1 | 0.00 0.00 0.00 | 0.08 -0.08 -0.06 | 0.01 0.00 | 2.04 2.05", "O1 | -0.89 0.89 1.66 | 0.03 -0.02 -0.04 | 0.00 0.00 | -1.32 -1.32", "O2 | 1.59 1.40 -0.08 | 0.00 0.03 0.02 | 0.01 0.00 | -1.30 -1.31", "O3 | -1.39 -1.59 -0.08 | -0.04 0.01 0.02 | 0.01 0.00 | -1.30 -1.31", "O4 | -0.86 0.86 -1.74 | 0.00 0.00 0.00 | 0.00 0.00 | -1.31 -1.32", "O5 | 1.01 -1.01 1.60 | 0.01 -0.01 0.02 | 0.00 0.00 | -1.31 -1.32", "O6 | 1.04 -1.04 -1.75 | -0.02 0.02 0.01 | 0.84 0.00 | -0.76 -1.32", "Sn1 | 0.00 0.00 -3.33 | 0.08 -0.08 0.08 | 0.01 0.00 | 2.62 2.63", "Sn2 | 2.57 -2.57 -1.66 | -0.12 0.12 -0.01 | 0.01 0.00 | 2.62 2.63", "O7 | -0.88 0.87 -4.92 | 0.03 -0.03 0.06 | 0.00 0.00 | -1.32 -1.32", "O8 | 3.96 -3.99 -1.66 | -0.05 0.07 0.00 | 0.00 0.00 | -1.32 -1.32"]}, "curves_in_HSE06": {"columns": "x | Q in u½Å | the cell's energy in eV above its own minimum, of In_Sn(0) | of In_Sn(-1). Brackets mark a point that the curve leaves out, as one charge's electrons are changing their state there or before it, and a dash one that wasn't obtained.", "points": ["-1.84 | -5.96 | 2.594 | 6.540", "-1.34 | -4.33 | 1.394 | 4.689", "-0.87 | -2.82 | 0.596 | 3.140", "-0.43 | -1.38 | 0.144 | 1.912", "0.00 | 0.00 | 0.000 | 0.984", "0.25 | 0.81 | 0.049 | 0.569", "0.50 | 1.62 | 0.186 | 0.260", "0.75 | 2.43 | (0.337) | 0.067", "1.00 | 3.24 | (0.368) | 0.000", "1.36 | 4.43 | (0.528) | 0.153", "1.72 | 5.57 | (0.980) | 0.617", "2.06 | 6.69 | (1.763) | 1.419", "2.41 | 7.81 | (2.943) | 2.622"]}, "host_crystal": {"primitive_cell_Å": ["0.0000 0.0000 3.2007", "4.7596 0.0000 0.0000", "0.0000 4.7596 0.0000"], "supercell_matrix": [[-2, 2, -1], [2, -1, -2], [-2, -2, 1]], "nearest_image_Å": 12.4, "means_over_directions_in_r²SCAN": {"optical_permittivity": 4.12, "static_permittivity": 11.2, "mean_longitudinal_optical_phonon_meV": 79}, "masses_of_one_band_and_valley_in_HSE06": {"electron": {"density_of_states": 0.23, "harmonic_mean": 0.23}, "hole": {"density_of_states": 1.4, "harmonic_mean": 1.4}}}, "notes_on_the_results": {"notes_with_values_in_HSE06_unless_they_name_another_method": ["In r²SCAN a carrier spread over the cell on relaxing, so there are no values."]}, "run_times": ["HSE06 relaxation and search for lower electronic states in our DFT code, 3 runs (120 atoms): 20 s each on one H100.", "HSE06 in our DFT code: both charges' relaxations, the points of both curves, and the searches for lower electronic states (120 atoms): 145 s on one H100.", "HSE06 relaxation of the perfect supercell, and band edges in the primitive cell, in our DFT code (120 atoms): 16 s on one H200.", "HSE06 electron–phonon couplings with the band edges in our DFT code (120 atoms): 71 s on one H100.", "DD-r²SCAN in our DFT code: both charges' relaxations, the points of both curves, and the searches for lower electronic states (120 atoms): 171 s on one H100.", "DD-r²SCAN relaxation of the perfect supercell, and band edges in the primitive cell, in our DFT code (120 atoms): 12 s on one H200.", "HISS in our DFT code: both charges' relaxations, the points of both curves, and the searches for lower electronic states (120 atoms): 182 s on one H100.", "HISS relaxation of the perfect supercell, and band edges in the primitive cell, in our DFT code (120 atoms): 22 s on one H200.", "r²SCAN in our DFT code: both charges' relaxations, the points of both curves, and the searches for lower electronic states (120 atoms): 485 s on 32 vCPUs (Intel Xeon 6975P-C).", "r²SCAN relaxation of the perfect supercell, and band edges in the primitive cell, in our DFT code (120 atoms): 14 s on 32 vCPUs (Intel Xeon)."]}